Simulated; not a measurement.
{"formula": "SbS2", "space_group": "C2/m", "property": "refractive index and optical absorption", "method": {"name": "r²SCAN+rVV10 by independent particles, moved to HSE06's gap, without excitons, local fields, phonons or spin–orbit coupling", "program": "dft", "known_error": "In our tests on 54 crystals with direct gaps over 1.2 eV, it missed the refractive index measured below the gap by 3% on average, while Abbe numbers were about a quarter too high, and absorption near the edge was often only half the measured."}, "notes": ["Local fields would lower the index and the absorption most for light polarised perpendicular to its layers. In our tests on four layered semiconductors, that index less the one within the layers was 0.2 to 0.6 too high, so a large birefringence may be half the real one, and a small one many times too small or of the wrong sign. If p, d or f levels of Sb form a band edge, spin–orbit coupling mixes them, which can brighten a weak or forbidden transition, though not one that parity forbids, and can shrink the spread between polarisations.", "The onsets share the error of HSE06's gap. In our tests on 150 semiconductors to which it gave 1 to 4 eV, HSE06 missed the measured gap by 0.3 eV on average, and was up to about 1 eV too narrow in ionic ones.", "Coordinates of k are in the reciprocal axes of the conventional cell.", "The remaining notes are on the crystal's structure and ground state.", "Without spin–orbit coupling, a narrow gap in r²SCAN+rVV10 of a compound of Sb, Te, Hg or Tl can be too wide as well as too narrow."], "caution": "Some of these results are doubtful; see the notes after them.", "values": {"refractive_index_at_long_wavelengths": 3.43, "electronic_permittivity": 11.7, "refractive_index_at_589_nm": 3.98, "refractive_index_at_589_nm_by_polarisation": {"nearly perpendicular to the ab plane": 3.52, "along b": 3.95, "at 5° from a": 4.42}, "birefringence_at_long_wavelengths": 0.581, "birefringence_at_589_nm": 0.897, "abbe_number": null, "onset_of_direct_absorption_at_1_per_μm_eV": 1.4, "onset_above_band_gap_eV": 0.05, "onset_of_direct_absorption_at_10_per_μm_eV": 2.16, "direct_absorption_at_589_nm_per_μm": 8.4, "efficiency_of_an_ideal_solar_cell_0.5_μm_thick_by_direct_absorption_percent": 31.4}, "structure": {"cell": {"a": 13.69, "b": 3.927, "c": 5.506, "beta": 109.31}, "sites": [["Sb", "4i", 0.1412, 0, 0.2554], ["S", "4i", 0.2185, 0, 0.7259], ["S", "4i", 0.4944, 0, 0.6824]], "relaxed_in": "r²SCAN+rVV10", "starting_structure": "a calculated one from the Alexandria database"}, "ground_state": {"method": "r²SCAN+rVV10", "program": "dft", "energy_above_hull_meV_per_atom": 27, "magnetic_order": "none"}, "notes_on_the_results": {"notes": ["Every transition is moved up by 0.44 eV, which makes the least direct gap 1.35 eV, as in HSE06. That is also its band gap.", "The transition across r²SCAN+rVV10's least direct gap, at a point near k = (0, 0.48, 0.5), is weak: its Kane energy 2|p|²/m is 0.87 eV, as a mean over polarisations. The first transition at that point whose mean Kane energy is 1 eV or more lies 1.93 eV higher.", "Some polarisation reaches 1 per μm at 1.36 eV, and at 1.64 eV all of them do, a spread of 0.28 eV.", "Up to 8 eV, the mean ε₂, smoothed, has a peak of 17 at 3.7 eV.", "Light of 589 nm lies above the direct gap, so the index there is the real part of a complex one, which we haven't tested and which can change fast with the wavelength. The mean index rises by 0.3552 from 656 to 486 nm, for an Abbe number of 8.4, which doesn't count, since the crystal absorbs at or near those wavelengths.", "Sunlight (AM1.5G) offers 34.8 mA/cm² above the band gap of 1.35 eV, of which a film 500 nm thick on a mirror, with no reflection at its front, absorbs 32.5. With only the radiative loss of a perfect absorber with that gap, a film's efficiency would be 31.4%.", "The remaining notes are on the crystal's structure and ground state.", "Another structure of this formula, one built by analogy with a form of BiS₂, in space group C2/m too but with its atoms arranged differently, lies 20 meV per atom below the crystal."]}, "run_times": {"this_property": ["HSE06 single point with band energies (6 atoms, 135 k-points, bands at 8 k-points): 59 s on 16 vCPUs (AMD EPYC).", "r²SCAN+rVV10 single point with independent-particle optics, 2 runs (6 atoms, 135 k-points): 8 s (1 k-point for the optics, 10 empty bands) and 4.3 min (27 empty bands) on 4 vCPUs (AMD EPYC).", "Together these used 33 vCPU-minutes."]}}